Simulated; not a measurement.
{"material": "monolayer MoTe₂ on Co(0001)", "family": "contacts to monolayer semiconductors", "design": {"channel": "MoTe2", "contact": "Co", "face": null}, "system": "monolayer MoTe₂ on Co(0001)", "channel": "MoTe₂", "contact": "Co", "contact_structure": "hcp", "contact_face": "(0001)", "method": "One unstrained sheet on a slab of the contact, relaxed in r²SCAN+rVV10 by our DFT code, with 0.1 eV of Gaussian smearing, from a structure that the learned potential PET-MAD had chosen and relaxed. The free sheet's HSE06 band edges, with spin–orbit shifts from r²SCAN in VASP, are placed by the electrostatic potential at the sheet's innermost atoms. The values are the cells' weighted mean.", "check_against_measurements": {"summary": "Against published spectra of 18 monolayers on clean conductors (such as those of Bruix et al.), hole barriers were 0.20 eV off (root mean square, and 0.64 at worst), and the change from one channel to another 0.13 eV off, while three monolayer transistors' electron barriers (Xing et al. and Liu et al.) were 0.16 to 0.63 eV under the calculated ones. The change from one contact to another is much less sure: in those spectra it was 0.23 eV off, no better than predicting no change (0.20), and in devices, mostly of thicker flakes that were calculated as one sheet, it was 0.34 eV off against 0.42, a gain that rests on one laboratory's series, with only 5 of 14 large calculated changes measured at half their size or more. One more measured contact gave no result, as its relaxation didn't settle. A later comparison, with one spectrum each of MoSSe, WSSe, PtTe₂, phosphorene, arsenene and PbI₂ (such as that of Sakano et al.), was worse: their hole barriers were 0.38 eV off (0.73 for phosphorene), and a change of channel 0.41 eV, against 0.73 for predicting none. Beyond those, only the dichalcogenides of Mo and W, PtSe₂, InSe and GaSe were compared. The other properties, the metallic compounds and most of the other contacts weren't.", "properties": {"electron barrier": {"bar": "missed, with an error of 0.23 eV in a change of contact in spectra, against 0.20 for predicting no change, though it met the bar in devices and, over all the spectra, for a change of channel", "least_change_taken_as_resolved": "0.45 eV"}, "hole barrier": {"bar": "missed, with an error of 0.23 eV in a change of contact in spectra, against 0.20 for predicting no change, though it met the bar in devices and, over all the spectra, for a change of channel", "least_change_taken_as_resolved": "0.45 eV"}}, "failed": {"a barrier's change between two contacts, against spectra": "an error in a change of 0.23 eV, against a bar of 0.40 and 0.20 for predicting no change, though it beat that against devices"}}, "limits": "This is an ideal, clean and static contact to an undoped sheet, unlike a metal that is evaporated straight onto one. The free sheet's edges are moved rigidly, which leaves out the contact's screening of the gap and the mixing of their states. Barriers read from transistors can be far lower. Only pure Fe, Co and Ni have spin, and no charge density wave is looked for, though a contact's free top layer can relax into one. The sheet can shift one thin slab's work function by up to about 0.3 eV.", "caution": "Some of these results are doubtful; see the notes after them.", "definitions": "The electron barrier is the sheet's conduction edge less the Fermi level, and the hole barrier the Fermi level less its valence edge. The spacing is between the two facing planes of atoms. The work of separation parts the two without letting either relax.", "free_sheet": {"structure": "2H", "lattice_A": [3.539, 3.539], "ionisation_energy_eV": 5.079, "electron_affinity_eV": 3.703}, "values": {"electron_barrier_eV": 0.625, "hole_barrier_eV": 0.751, "work_function_of_slab_underside_eV": 5.151, "vacuum_level_change_on_adding_sheet_eV": -0.883, "rigid_work_of_separation_J_per_m2": 1.212, "spacing_between_outer_planes_A": 2.498}, "cells": [{"contact_thickness": "5 planes", "contact_strains": [-0.0114, -0.0114], "area_A2": 97.61, "weight": 0.5, "values": {"electron_barrier_eV": 0.633, "hole_barrier_eV": 0.743, "work_function_of_slab_underside_eV": 5.145, "vacuum_level_change_on_adding_sheet_eV": -0.868, "rigid_work_of_separation_J_per_m2": 1.196, "spacing_between_outer_planes_A": 2.5}, "largest_force_eV_per_A": 0.034, "structure_from_learned_potential": {"cell_A": [[10.616, 0.0, 0.0], [-5.308, 9.194, 0.0], [0.0, 0.0, 27.688]], "symbols": ["Mo", "Te", "Te", "Mo", "Te", "Te", "Mo", "Te", "Te", "Mo", "Te", "Te", "Mo", "Te", "Te", "Mo", "Te", "Te", "Mo", "Te", "Te", "Mo", "Te", "Te", "Mo", "Te", "Te", "Co", "Co", "Co", "Co", "Co", "Co", "Co", "Co", "Co", "Co", "Co", "Co", "Co", "Co", "Co", "Co", "Co", "Co", "Co", "Co", "Co", "Co", "Co", "Co", "Co", "Co", "Co", "Co", "Co", "Co", "Co", "Co", "Co", "Co", "Co", "Co", "Co", "Co", "Co", "Co", "Co", "Co", "Co", "Co", "Co", "Co", "Co", "Co", "Co", "Co", "Co", "Co", "Co", "Co", "Co", "Co", "Co", "Co", "Co", "Co", "Co", "Co", "Co", "Co", "Co", "Co", "Co", "Co", "Co", "Co", "Co", "Co", "Co", "Co", "Co", "Co", "Co", "Co", "Co", "Co", "Co", "Co", "Co", "Co", "Co", "Co", "Co", "Co", "Co", "Co", "Co", "Co", "Co", "Co", "Co"], "positions_A": [[3.779, 5.746, 18.894], [3.785, 7.812, 20.669], [3.785, 7.815, 17.143], [1.99, 8.846, 18.9], [2.042, 10.871, 20.688], [2.052, 10.856, 16.996], [0.277, 11.861, 18.9], [0.28, 13.931, 20.666], [0.277, 13.933, 17.139], [7.379, 5.771, 18.895], [7.347, 7.837, 20.668], [7.344, 7.836, 17.141], [5.558, 8.876, 18.896], [5.571, 10.906, 20.672], [5.598, 10.893, 17.041], [3.793, 11.902, 18.884], [3.821, 13.941, 20.676], [3.792, 13.924, 17.022], [10.877, 5.78, 18.88], [10.866, 7.812, 20.683], [10.847, 7.819, 17.001], [9.134, 8.876, 18.899], [9.111, 10.897, 20.687], [9.123, 10.911, 16.996], [7.351, 11.913, 18.882], [7.328, 13.939, 20.676], [7.328, 13.976, 17.02], [-3.08, 8.217, 14.74], [-2.792, 5.808, 14.697], [-0.835, 7.258, 14.726], [1.117, 8.698, 14.725], [-0.557, 4.84, 14.718], [1.399, 6.288, 14.726], [3.366, 7.739, 14.74], [-0.278, 2.414, 14.72], [1.68, 3.868, 14.717], [3.638, 5.322, 14.695], [5.59, 6.774, 14.691], [0.001, -0.004, 14.692], [1.957, 1.451, 14.72], [3.912, 2.901, 14.726], [5.864, 4.366, 14.74], [4.184, 0.49, 14.724], [6.157, 1.939, 14.724], [8.104, 3.386, 14.726], [8.38, 0.969, 14.727], [-1.676, 8.388, 12.816], [-1.397, 5.968, 12.816], [0.559, 7.42, 12.816], [2.514, 8.871, 12.816], [0.838, 5.0, 12.816], [2.794, 6.452, 12.816], [4.749, 7.904, 12.816], [1.118, 2.581, 12.816], [3.073, 4.032, 12.816], [5.029, 5.484, 12.816], [-3.632, 6.936, 12.816], [1.397, 0.161, 12.816], [3.352, 1.613, 12.816], [5.308, 3.065, 12.816], [7.264, 4.516, 12.816], [5.588, 0.645, 12.816], [7.543, 2.097, 12.816], [-1.118, 3.549, 12.816], [9.778, 1.129, 12.816], [-3.073, 8.226, 10.856], [-2.794, 5.807, 10.856], [-0.838, 7.258, 10.856], [1.118, 8.71, 10.856], [-0.559, 4.839, 10.856], [1.397, 6.291, 10.856], [3.352, 7.742, 10.856], [-0.279, 2.42, 10.856], [1.676, 3.871, 10.856], [3.632, 5.323, 10.856], [5.588, 6.775, 10.856], [0.0, 0.0, 10.856], [1.956, 1.452, 10.856], [3.911, 2.903, 10.856], [5.867, 4.355, 10.856], [4.191, 0.484, 10.856], [6.146, 1.936, 10.856], [8.102, 3.387, 10.856], [8.381, 0.968, 10.856], [-1.676, 8.388, 8.899], [-1.397, 5.968, 8.899], [0.559, 7.42, 8.899], [2.514, 8.871, 8.899], [0.838, 5.0, 8.899], [2.794, 6.452, 8.899], [4.749, 7.904, 8.899], [1.118, 2.581, 8.899], [3.073, 4.032, 8.899], [5.029, 5.484, 8.899], [-3.632, 6.936, 8.899], [1.397, 0.161, 8.899], [3.352, 1.613, 8.899], [5.308, 3.065, 8.899], [7.264, 4.516, 8.899], [5.588, 0.645, 8.899], [7.543, 2.097, 8.899], [-1.118, 3.549, 8.899], [9.778, 1.129, 8.899], [-3.073, 8.226, 7.0], [-2.794, 5.807, 7.0], [-0.838, 7.258, 7.0], [1.118, 8.71, 7.0], [-0.559, 4.839, 7.0], [1.397, 6.291, 7.0], [3.352, 7.742, 7.0], [-0.279, 2.42, 7.0], [1.676, 3.871, 7.0], [3.632, 5.323, 7.0], [5.588, 6.775, 7.0], [0.0, 0.0, 7.0], [1.956, 1.452, 7.0], [3.911, 2.903, 7.0], [5.867, 4.355, 7.0], [4.191, 0.484, 7.0], [6.146, 1.936, 7.0], [8.102, 3.387, 7.0], [8.381, 0.968, 7.0]]}, "structure_after_dft": {"cell_A": [[10.616, 0.0, 0.0], [-5.308, 9.194, 0.0], [0.0, 0.0, 27.688]], "symbols": ["Mo", "Te", "Te", "Mo", "Te", "Te", "Mo", "Te", "Te", "Mo", "Te", "Te", "Mo", "Te", "Te", "Mo", "Te", "Te", "Mo", "Te", "Te", "Mo", "Te", "Te", "Mo", "Te", "Te", "Co", "Co", "Co", "Co", "Co", "Co", "Co", "Co", "Co", "Co", "Co", "Co", "Co", "Co", "Co", "Co", "Co", "Co", "Co", "Co", "Co", "Co", "Co", "Co", "Co", "Co", "Co", "Co", "Co", "Co", "Co", "Co", "Co", "Co", "Co", "Co", "Co", "Co", "Co", "Co", "Co", "Co", "Co", "Co", "Co", "Co", "Co", "Co", "Co", "Co", "Co", "Co", "Co", "Co", "Co", "Co", "Co", "Co", "Co", "Co", "Co", "Co", "Co", "Co", "Co", "Co", "Co", "Co", "Co", "Co", "Co", "Co", "Co", "Co", "Co", "Co", "Co", "Co", "Co", "Co", "Co", "Co", "Co", "Co", "Co", "Co", "Co", "Co", "Co", "Co", "Co", "Co", "Co", "Co", "Co"], "positions_A": [[3.803, 5.757, 19.108], [3.795, 7.81, 20.9], [3.778, 7.811, 17.337], [2.012, 8.84, 19.124], [2.038, 10.879, 20.919], [2.046, 10.868, 17.286], [0.279, 11.889, 19.127], [0.279, 13.948, 20.901], [0.287, 13.93, 17.336], [7.361, 5.785, 19.108], [7.339, 7.833, 20.899], [7.349, 7.847, 17.337], [5.557, 8.853, 19.108], [5.564, 10.887, 20.908], [5.563, 10.903, 17.303], [3.795, 11.91, 19.122], [3.81, 13.956, 20.908], [3.825, 13.948, 17.301], [10.889, 5.781, 19.122], [10.875, 7.821, 20.918], [10.861, 7.816, 17.285], [9.122, 8.863, 19.124], [9.115, 10.891, 20.919], [9.119, 10.907, 17.287], [7.341, 11.899, 19.123], [7.346, 13.942, 20.909], [7.332, 13.931, 17.303], [-3.08, 8.207, 14.837], [-2.783, 5.805, 14.776], [-0.817, 7.27, 14.822], [1.102, 8.7, 14.808], [-0.593, 4.827, 14.83], [1.406, 6.292, 14.793], [3.373, 7.749, 14.837], [-0.251, 2.396, 14.83], [1.682, 3.909, 14.829], [3.625, 5.314, 14.776], [5.588, 6.774, 14.755], [-0.003, 0.01, 14.774], [1.954, 1.445, 14.791], [3.909, 2.88, 14.824], [5.852, 4.372, 14.837], [4.192, 0.502, 14.807], [6.165, 1.927, 14.812], [8.097, 3.394, 14.793], [8.364, 0.982, 14.82], [-1.676, 8.388, 12.841], [-1.397, 5.968, 12.841], [0.559, 7.42, 12.841], [2.514, 8.871, 12.841], [0.838, 5.0, 12.841], [2.794, 6.452, 12.841], [4.749, 7.904, 12.841], [1.118, 2.581, 12.841], [3.073, 4.032, 12.841], [5.029, 5.484, 12.841], [-3.632, 6.936, 12.841], [1.397, 0.161, 12.841], [3.352, 1.613, 12.841], [5.308, 3.065, 12.841], [7.264, 4.516, 12.841], [5.588, 0.645, 12.841], [7.543, 2.097, 12.841], [-1.118, 3.549, 12.841], [9.778, 1.129, 12.841], [-3.073, 8.226, 10.799], [-2.794, 5.807, 10.799], [-0.838, 7.258, 10.799], [1.118, 8.71, 10.799], [-0.559, 4.839, 10.799], [1.397, 6.291, 10.799], [3.352, 7.742, 10.799], [-0.279, 2.42, 10.799], [1.676, 3.871, 10.799], [3.632, 5.323, 10.799], [5.588, 6.775, 10.799], [0.0, 0.0, 10.799], [1.956, 1.452, 10.799], [3.911, 2.903, 10.799], [5.867, 4.355, 10.799], [4.191, 0.484, 10.799], [6.146, 1.936, 10.799], [8.102, 3.387, 10.799], [8.381, 0.968, 10.799], [-1.676, 8.388, 8.756], [-1.397, 5.968, 8.756], [0.559, 7.42, 8.756], [2.514, 8.871, 8.756], [0.838, 5.0, 8.756], [2.794, 6.452, 8.756], [4.749, 7.904, 8.756], [1.118, 2.581, 8.756], [3.073, 4.032, 8.756], [5.029, 5.484, 8.756], [-3.632, 6.936, 8.756], [1.397, 0.161, 8.756], [3.352, 1.613, 8.756], [5.308, 3.065, 8.756], [7.264, 4.516, 8.756], [5.588, 0.645, 8.756], [7.543, 2.097, 8.756], [-1.118, 3.549, 8.756], [9.778, 1.129, 8.756], [-3.073, 8.226, 6.802], [-2.794, 5.807, 6.802], [-0.838, 7.258, 6.802], [1.118, 8.71, 6.802], [-0.559, 4.839, 6.802], [1.397, 6.291, 6.802], [3.352, 7.742, 6.802], [-0.279, 2.42, 6.802], [1.676, 3.871, 6.802], [3.632, 5.323, 6.802], [5.588, 6.775, 6.802], [0.0, 0.0, 6.802], [1.956, 1.452, 6.802], [3.911, 2.903, 6.802], [5.867, 4.355, 6.802], [4.191, 0.484, 6.802], [6.146, 1.936, 6.802], [8.102, 3.387, 6.802], [8.381, 0.968, 6.802]]}}, {"contact_thickness": "6 planes", "contact_strains": [-0.0114, -0.0114], "area_A2": 97.61, "weight": 0.5, "values": {"electron_barrier_eV": 0.617, "hole_barrier_eV": 0.758, "work_function_of_slab_underside_eV": 5.156, "vacuum_level_change_on_adding_sheet_eV": -0.897, "rigid_work_of_separation_J_per_m2": 1.227, "spacing_between_outer_planes_A": 2.496}, "largest_force_eV_per_A": 0.036, "structure_from_learned_potential": {"cell_A": [[10.616, 0.0, 0.0], [-5.308, 9.194, 0.0], [0.0, 0.0, 29.637]], "symbols": ["Mo", "Te", "Te", "Mo", "Te", "Te", "Mo", "Te", "Te", "Mo", "Te", "Te", "Mo", "Te", "Te", "Mo", "Te", "Te", "Mo", "Te", "Te", "Mo", "Te", "Te", "Mo", "Te", "Te", "Co", "Co", "Co", "Co", "Co", "Co", "Co", "Co", "Co", "Co", "Co", "Co", "Co", "Co", "Co", "Co", "Co", "Co", "Co", "Co", "Co", "Co", "Co", "Co", "Co", "Co", "Co", "Co", "Co", "Co", "Co", "Co", "Co", "Co", "Co", "Co", "Co", "Co", "Co", "Co", "Co", "Co", "Co", "Co", "Co", "Co", "Co", "Co", "Co", "Co", "Co", "Co", "Co", "Co", "Co", "Co", "Co", "Co", "Co", "Co", "Co", "Co", "Co", "Co", "Co", "Co", "Co", "Co", "Co", "Co", "Co", "Co", "Co", "Co", "Co", "Co", "Co", "Co", "Co", "Co", "Co", "Co", "Co", "Co", "Co", "Co", "Co", "Co", "Co", "Co", "Co", "Co", "Co", "Co", "Co", "Co", "Co", "Co", "Co", "Co", "Co", "Co", "Co", "Co", "Co", "Co", "Co", "Co", "Co", "Co", "Co", "Co", "Co", "Co"], "positions_A": [[3.781, 5.739, 20.846], [3.786, 7.805, 22.62], [3.787, 7.808, 19.093], [1.992, 8.84, 20.85], [2.044, 10.865, 22.637], [2.054, 10.85, 18.945], [0.28, 11.855, 20.85], [0.282, 13.925, 22.616], [0.28, 13.928, 19.091], [7.382, 5.766, 20.846], [7.35, 7.832, 22.619], [7.346, 7.832, 19.092], [5.558, 8.87, 20.848], [5.572, 10.9, 22.624], [5.599, 10.886, 18.99], [3.794, 11.896, 20.833], [3.824, 13.934, 22.626], [3.793, 13.919, 18.972], [10.878, 5.774, 20.83], [10.869, 7.805, 22.633], [10.85, 7.813, 18.95], [9.138, 8.872, 20.85], [9.114, 10.893, 22.637], [9.125, 10.905, 18.945], [7.352, 11.905, 20.832], [7.329, 13.932, 22.626], [7.33, 13.969, 18.972], [-3.081, 8.216, 16.692], [-2.793, 5.808, 16.647], [-0.836, 7.258, 16.676], [1.116, 8.698, 16.676], [-0.558, 4.84, 16.668], [1.398, 6.288, 16.676], [3.365, 7.739, 16.691], [-0.279, 2.414, 16.671], [1.68, 3.868, 16.668], [3.637, 5.322, 16.645], [5.589, 6.774, 16.641], [0.0, -0.004, 16.643], [1.957, 1.451, 16.671], [3.912, 2.901, 16.676], [5.863, 4.366, 16.691], [4.183, 0.49, 16.675], [6.156, 1.939, 16.674], [8.103, 3.386, 16.676], [8.38, 0.968, 16.677], [-1.676, 8.388, 14.766], [-1.397, 5.968, 14.766], [0.559, 7.42, 14.766], [2.514, 8.871, 14.766], [0.838, 5.0, 14.766], [2.794, 6.452, 14.766], [4.749, 7.904, 14.766], [1.118, 2.581, 14.766], [3.073, 4.032, 14.766], [5.029, 5.484, 14.766], [-3.632, 6.936, 14.766], [1.397, 0.161, 14.766], [3.352, 1.613, 14.766], [5.308, 3.065, 14.766], [7.264, 4.516, 14.766], [5.588, 0.645, 14.766], [7.543, 2.097, 14.766], [-1.118, 3.549, 14.766], [9.778, 1.129, 14.766], [-3.073, 8.226, 12.806], [-2.794, 5.807, 12.806], [-0.838, 7.258, 12.806], [1.118, 8.71, 12.806], [-0.559, 4.839, 12.806], [1.397, 6.291, 12.806], [3.352, 7.742, 12.806], [-0.279, 2.42, 12.806], [1.676, 3.871, 12.806], [3.632, 5.323, 12.806], [5.588, 6.775, 12.806], [0.0, 0.0, 12.806], [1.956, 1.452, 12.806], [3.911, 2.903, 12.806], [5.867, 4.355, 12.806], [4.191, 0.484, 12.806], [6.146, 1.936, 12.806], [8.102, 3.387, 12.806], [8.381, 0.968, 12.806], [-1.676, 8.388, 10.858], [-1.397, 5.968, 10.858], [0.559, 7.42, 10.858], [2.514, 8.871, 10.858], [0.838, 5.0, 10.858], [2.794, 6.452, 10.858], [4.749, 7.904, 10.858], [1.118, 2.581, 10.858], [3.073, 4.032, 10.858], [5.029, 5.484, 10.858], [-3.632, 6.936, 10.858], [1.397, 0.161, 10.858], [3.352, 1.613, 10.858], [5.308, 3.065, 10.858], [7.264, 4.516, 10.858], [5.588, 0.645, 10.858], [7.543, 2.097, 10.858], [-1.118, 3.549, 10.858], [9.778, 1.129, 10.858], [-3.073, 8.226, 8.899], [-2.794, 5.807, 8.899], [-0.838, 7.258, 8.899], [1.118, 8.71, 8.899], [-0.559, 4.839, 8.899], [1.397, 6.291, 8.899], [3.352, 7.742, 8.899], [-0.279, 2.42, 8.899], [1.676, 3.871, 8.899], [3.632, 5.323, 8.899], [5.588, 6.775, 8.899], [0.0, 0.0, 8.899], [1.956, 1.452, 8.899], [3.911, 2.903, 8.899], [5.867, 4.355, 8.899], [4.191, 0.484, 8.899], [6.146, 1.936, 8.899], [8.102, 3.387, 8.899], [8.381, 0.968, 8.899], [-1.676, 8.388, 7.0], [-1.397, 5.968, 7.0], [0.559, 7.42, 7.0], [2.514, 8.871, 7.0], [0.838, 5.0, 7.0], [2.794, 6.452, 7.0], [4.749, 7.904, 7.0], [1.118, 2.581, 7.0], [3.073, 4.032, 7.0], [5.029, 5.484, 7.0], [-3.632, 6.936, 7.0], [1.397, 0.161, 7.0], [3.352, 1.613, 7.0], [5.308, 3.065, 7.0], [7.264, 4.516, 7.0], [5.588, 0.645, 7.0], [7.543, 2.097, 7.0], [-1.118, 3.549, 7.0], [9.778, 1.129, 7.0]]}, "structure_after_dft": {"cell_A": [[10.616, 0.0, 0.0], [-5.308, 9.194, 0.0], [0.0, 0.0, 29.637]], "symbols": ["Mo", "Te", "Te", "Mo", "Te", "Te", "Mo", "Te", "Te", "Mo", "Te", "Te", "Mo", "Te", "Te", "Mo", "Te", "Te", "Mo", "Te", "Te", "Mo", "Te", "Te", "Mo", "Te", "Te", "Co", "Co", "Co", "Co", "Co", "Co", "Co", "Co", "Co", "Co", "Co", "Co", "Co", "Co", "Co", "Co", "Co", "Co", "Co", "Co", "Co", "Co", "Co", "Co", "Co", "Co", "Co", "Co", "Co", "Co", "Co", "Co", "Co", "Co", "Co", "Co", "Co", "Co", "Co", "Co", "Co", "Co", "Co", "Co", "Co", "Co", "Co", "Co", "Co", "Co", "Co", "Co", "Co", "Co", "Co", "Co", "Co", "Co", "Co", "Co", "Co", "Co", "Co", "Co", "Co", "Co", "Co", "Co", "Co", "Co", "Co", "Co", "Co", "Co", "Co", "Co", "Co", "Co", "Co", "Co", "Co", "Co", "Co", "Co", "Co", "Co", "Co", "Co", "Co", "Co", "Co", "Co", "Co", "Co", "Co", "Co", "Co", "Co", "Co", "Co", "Co", "Co", "Co", "Co", "Co", "Co", "Co", "Co", "Co", "Co", "Co", "Co", "Co", "Co"], "positions_A": [[3.807, 5.752, 21.088], [3.799, 7.806, 22.881], [3.781, 7.806, 19.318], [2.015, 8.835, 21.105], [2.042, 10.874, 22.9], [2.051, 10.862, 19.266], [0.284, 11.884, 21.107], [0.283, 13.943, 22.882], [0.291, 13.926, 19.318], [7.366, 5.781, 21.088], [7.343, 7.829, 22.88], [7.353, 7.843, 19.319], [5.56, 8.848, 21.088], [5.567, 10.882, 22.89], [5.566, 10.899, 19.283], [3.799, 11.906, 21.102], [3.814, 13.952, 22.889], [3.83, 13.944, 19.282], [10.893, 5.777, 21.102], [10.879, 7.817, 22.898], [10.863, 7.812, 19.266], [9.125, 8.86, 21.105], [9.119, 10.887, 22.9], [9.124, 10.904, 19.267], [7.345, 11.893, 21.103], [7.35, 13.937, 22.89], [7.335, 13.925, 19.284], [-3.081, 8.207, 16.821], [-2.784, 5.805, 16.765], [-0.819, 7.268, 16.806], [1.102, 8.7, 16.791], [-0.591, 4.827, 16.813], [1.405, 6.294, 16.777], [3.373, 7.748, 16.82], [-0.252, 2.398, 16.813], [1.682, 3.908, 16.813], [3.625, 5.315, 16.765], [5.588, 6.774, 16.75], [-0.003, 0.009, 16.765], [1.956, 1.444, 16.777], [3.909, 2.882, 16.807], [5.852, 4.372, 16.82], [4.19, 0.502, 16.79], [6.164, 1.927, 16.794], [8.095, 3.392, 16.777], [8.366, 0.981, 16.804], [-1.676, 8.388, 14.846], [-1.397, 5.968, 14.846], [0.559, 7.42, 14.846], [2.514, 8.871, 14.846], [0.838, 5.0, 14.846], [2.794, 6.452, 14.846], [4.749, 7.904, 14.846], [1.118, 2.581, 14.846], [3.073, 4.032, 14.846], [5.029, 5.484, 14.846], [-3.632, 6.936, 14.846], [1.397, 0.161, 14.846], [3.352, 1.613, 14.846], [5.308, 3.065, 14.846], [7.264, 4.516, 14.846], [5.588, 0.645, 14.846], [7.543, 2.097, 14.846], [-1.118, 3.549, 14.846], [9.778, 1.129, 14.846], [-3.073, 8.226, 12.762], [-2.794, 5.807, 12.762], [-0.838, 7.258, 12.762], [1.118, 8.71, 12.762], [-0.559, 4.839, 12.762], [1.397, 6.291, 12.762], [3.352, 7.742, 12.762], [-0.279, 2.42, 12.762], [1.676, 3.871, 12.762], [3.632, 5.323, 12.762], [5.588, 6.775, 12.762], [0.0, 0.0, 12.762], [1.956, 1.452, 12.762], [3.911, 2.903, 12.762], [5.867, 4.355, 12.762], [4.191, 0.484, 12.762], [6.146, 1.936, 12.762], [8.102, 3.387, 12.762], [8.381, 0.968, 12.762], [-1.676, 8.388, 10.789], [-1.397, 5.968, 10.789], [0.559, 7.42, 10.789], [2.514, 8.871, 10.789], [0.838, 5.0, 10.789], [2.794, 6.452, 10.789], [4.749, 7.904, 10.789], [1.118, 2.581, 10.789], [3.073, 4.032, 10.789], [5.029, 5.484, 10.789], [-3.632, 6.936, 10.789], [1.397, 0.161, 10.789], [3.352, 1.613, 10.789], [5.308, 3.065, 10.789], [7.264, 4.516, 10.789], [5.588, 0.645, 10.789], [7.543, 2.097, 10.789], [-1.118, 3.549, 10.789], [9.778, 1.129, 10.789], [-3.073, 8.226, 8.711], [-2.794, 5.807, 8.711], [-0.838, 7.258, 8.711], [1.118, 8.71, 8.711], [-0.559, 4.839, 8.711], [1.397, 6.291, 8.711], [3.352, 7.742, 8.711], [-0.279, 2.42, 8.711], [1.676, 3.871, 8.711], [3.632, 5.323, 8.711], [5.588, 6.775, 8.711], [0.0, 0.0, 8.711], [1.956, 1.452, 8.711], [3.911, 2.903, 8.711], [5.867, 4.355, 8.711], [4.191, 0.484, 8.711], [6.146, 1.936, 8.711], [8.102, 3.387, 8.711], [8.381, 0.968, 8.711], [-1.676, 8.388, 6.775], [-1.397, 5.968, 6.775], [0.559, 7.42, 6.775], [2.514, 8.871, 6.775], [0.838, 5.0, 6.775], [2.794, 6.452, 6.775], [4.749, 7.904, 6.775], [1.118, 2.581, 6.775], [3.073, 4.032, 6.775], [5.029, 5.484, 6.775], [-3.632, 6.936, 6.775], [1.397, 0.161, 6.775], [3.352, 1.613, 6.775], [5.308, 3.065, 6.775], [7.264, 4.516, 6.775], [5.588, 0.645, 6.775], [7.543, 2.097, 6.775], [-1.118, 3.549, 6.775], [9.778, 1.129, 6.775]]}}], "notes_on_the_results": {"notes": ["the sheet is chemically bound, by over 1 J/m², so mixed states may lie in its gap, and the barriers only say where the free sheet's edges would lie"]}, "run_times": ["starting structure from the learned potential PET-MAD, 2 runs (122 to 141 atoms): 60 to 83 s each on 16 vCPUs (AMD EPYC).", "r²SCAN+rVV10 relaxation in our DFT code, 2 runs (122 to 141 atoms): 2,213 to 4,722 s each on 60 vCPUs (AMD EPYC).", "r²SCAN+rVV10 single point in our DFT code, 2 runs (122 to 141 atoms): 1,701 to 11,223 s each on 60 vCPUs (AMD EPYC).", "r²SCAN+rVV10 single points on the whole and its two parts in our DFT code, 2 runs (122 to 141 atoms): 1,380 to 1,503 s each on 60 vCPUs (AMD EPYC)."]}